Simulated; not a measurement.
{"formula": "Ag3CuIn4Te8", "space_group": "P-4", "property": "Seebeck coefficient against doping and temperature", "of": {"carriers": "electrons"}, "method": {"name": "Boltzmann equation at a constant relaxation time, on HSE06's bands with spin–orbit coupling, as our own script fitted them to its levels and r²SCAN's", "program": "The DFT code and BoltzTraP2 26.3.1", "known_error": "In our tests on 16 doped crystals with gaps under 1 eV in r²SCAN, it missed 66 measured coefficients by 20 μV/K in the median, and nine in ten by under 70. Our checks add no k-points between the lines that a note describes, so a value can occasionally be off by several times what they show, above all where many bands cross near an edge, as in a supercell."}, "notes": ["Each mass is that of one parabolic band with as many electrons and the same conductivity or Seebeck coefficient. Those are of the electrons alone, and count the undoped crystal's own among them.", "The values without an axis are for grains of all orientations side by side.", "While one sign of carrier conducts, the coefficient depends on how the relaxation time changes with energy, and not on its length. The second set of values has scattering in proportion to the density of states, which in doped crystals missed measurements by more, nearly always falling short, and sometimes had the wrong sign.", "Doping only moves the Fermi level in the static crystal's bands, which is crude at 10²¹ per cm³. Phonon drag and polarons are left out, and whether the crystal can be so doped or so heated isn't calculated.", "The remaining notes are on the crystal's structure and ground state.", "The ground state's two gaps alone don't show whether spin–orbit coupling has inverted the bands.", "r²SCAN+rVV10 puts Cu's and Ag's filled d levels too high, so such a compound's gap is typically 0.6 to 1.1 eV too narrow, and can close.", "With spin–orbit coupling a gap in r²SCAN+rVV10 is usually too narrow, unless the bands are inverted, so it needn't be nearer the real one than the gap without."], "caution": "Some of these results are doubtful; see the notes after them.", "structure": {"cell": {"a": 6.39, "c": 12.734}, "sites": [["Ag", "1a", 0, 0, 0], ["Ag", "2g", 0, 0.5, 0.2578], ["Cu", "1d", 0.5, 0.5, 0.5], ["In", "1b", 0, 0, 0.5], ["In", "1c", 0.5, 0.5, 0], ["In", "2g", 0, 0.5, 0.7464], ["Te", "4h", 0.2424, 0.2506, 0.1276], ["Te", "4h", 0.2641, 0.7336, 0.3834]], "relaxed_in": "r²SCAN+rVV10", "starting_structure": "a calculated one from the Materials Project"}, "values": {"net_doping_per_cm3": [1e+18, 1e+19, 1e+20, 1e+21], "seebeck_coefficient_microvolt_per_K": {"300 K": [-180, -60, null, null], "600 K": [-272, -114, -59, null], "900 K": [-332, -166, -96, null]}, "seebeck_coefficient_with_scattering_by_density_of_states_microvolt_per_K": {"300 K": [-129, -23, null, null], "600 K": [-208, -54, 33, null], "900 K": [-260, -88, 26, null]}, "seebeck_coefficient_by_axis_microvolt_per_K": {"a": {"300 K": [-181, -60, null, null], "600 K": [-273, -114, -63, null], "900 K": [-333, -167, -102, null]}, "c": {"300 K": [-180, -59, null, null], "600 K": [-272, -113, -51, null], "900 K": [-330, -162, -82, null]}}, "conductivity_over_relaxation_time_1e18_per_ohm_m_s": {"300 K": [0.31, 2.4, null, null], "600 K": [0.27, 2.2, 11, null], "900 K": [0.23, 2.0, 11, null]}, "conductivity_over_relaxation_time_by_axis_1e18_per_ohm_m_s": {"a": {"300 K": [0.31, 2.4, null, null], "600 K": [0.27, 2.3, 12, null], "900 K": [0.23, 2.0, 11, null]}, "c": {"300 K": [0.3, 2.3, null, null], "600 K": [0.26, 2.1, 11, null], "900 K": [0.22, 1.9, 9.6, null]}}, "undoped_seebeck_coefficient_microvolt_per_K": {"600 K": -433, "900 K": -283}, "undoped_seebeck_coefficient_with_scattering_by_density_of_states_microvolt_per_K": {"600 K": -640, "900 K": -423}, "undoped_seebeck_coefficient_by_axis_microvolt_per_K": {"a": {"600 K": -434, "900 K": -283}, "c": {"600 K": -430, "900 K": -282}}, "undoped_conductivity_over_relaxation_time_1e18_per_ohm_m_s": {"600 K": 0.0017, "900 K": 0.036}, "undoped_conductivity_over_relaxation_time_by_axis_1e18_per_ohm_m_s": {"a": {"600 K": 0.0017, "900 K": 0.037}, "c": {"600 K": 0.0017, "900 K": 0.035}}, "undoped_carriers_of_each_sign_per_cm3": {"600 K": 5300000000000000.0, "900 K": 1.3e+17}, "fermi_level_above_the_conduction_band_bottom_eV": {"300 K": [0.03, 0.17, null, null], "600 K": [-0.02, 0.15, 0.5, null], "900 K": [-0.1, 0.12, 0.45, null]}, "conductivity_mass_in_electron_masses": {"300 K": [0.092, 0.12, null, null], "600 K": [0.11, 0.13, 0.25, null], "900 K": [0.12, 0.14, 0.27, null]}, "seebeck_mass_in_electron_masses": {"300 K": [0.081, 0.094, null, null], "600 K": [0.088, 0.098, 0.22, null], "900 K": [0.098, 0.11, 0.25, null]}, "highest_power_factor_over_relaxation_time_1e10_W_per_m_K2_s": {"300 K": 1.1, "600 K": 4.0, "900 K": 12}, "doping_at_that_power_factor_per_cm3": {"300 K": 2e+18, "600 K": 1e+20, "900 K": 1e+20}, "seebeck_coefficient_at_that_power_factor_microvolt_per_K": {"300 K": -136, "600 K": -59, "900 K": -97}, "with_a_coefficient_of_at_least_100_microvolt_per_K": {"highest_power_factor_over_relaxation_time_1e10_W_per_m_K2_s": {"600 K": 2.9, "900 K": 6.7}, "doping_at_that_power_factor_per_cm3": {"600 K": 7e+18, "900 K": 5e+19}, "seebeck_coefficient_at_that_power_factor_microvolt_per_K": {"600 K": -133, "900 K": -100}}, "gap_of_these_bands_eV": 0.77}, "ground_state": {"method": "r²SCAN+rVV10", "program": "dft", "energy_above_hull_meV_per_atom": 5, "magnetic_order": "none"}, "notes_on_the_results": {"notes": ["The bands are r²SCAN's, corrected by a fit to HSE06's own levels at 34 k-points. Near the edges the fit misses a point that is left out of it by about 3 meV, on average.", "The bands have a gap of 0.77 eV, against a gap of 0.34 eV in r²SCAN with spin–orbit coupling.", "The sums count the calculated bands' states within 1.2 eV of the band edges, with BoltzTraP2's limit on the Fermi function's argument (fd._FD_XMAX) set to 60. For the second set, our script finds the mean squared velocity at each energy in bins of 0.005 meV, on up to eight randomly shifted k-meshes.", "BoltzTraP2 interpolated the bands from 448 k-points that symmetry leaves distinct, and misses further points near the edges by about 1 meV. The crystal's lattice planes lie up to 12.7 Å apart, so each k-point near a band edge was put on a line of 16 across the zone, at right angles to those planes. As a check, the sums were repeated with lines of half as many, and with a Fourier series that is smoother from one line to the next, each time with other random shifts. That changes the given tables of Seebeck coefficients and conductivities by 1% or less, with a coefficient's size taken as at least 86 μV/K and at most 500.", "The undoped values hang on the gap, and the coefficient above all on the assumption that electrons and holes have the same relaxation time. At 600 K they hold only for a perfect crystal, since a real one's defects can outnumber so few carriers. At 300 K so few carriers cross the gap that they aren't given.", "A null Seebeck coefficient at one doping is where the Fermi level would lie over 0.5 eV beyond the gap, which wasn't calculated.", "The highest power factor is sought among the dopings of 10¹⁷ to 10²¹ per cm³ that give the coefficient the carriers' own sign, and leave the Fermi level within 0.5 eV of the gap. At 600 and 900 K it is still rising at one of those limits. At 600 and 900 K its coefficient is under 100 μV/K in size, so the carriers' own conduction of heat would leave a poor thermoelectric."]}, "run_times": {"this_property": ["r²SCAN single point, 2 runs (16 atoms): 14 s (16 k-points) and 37 s (64 k-points) on 4 vCPUs (AMD EPYC).", "r²SCAN single point with band energies (16 atoms, 64 k-points, bands at 54 k-points): 29 s on 16 vCPUs (AMD EPYC).", "r²SCAN single point with band energies (16 atoms, 64 k-points, bands at 3 k-points): 37 s on 4 vCPUs (AMD EPYC).", "r²SCAN+SOC single point with band energies, 8 runs (16 atoms, 75 k-points): from 41 s (bands at 5 k-points) to 2.1 min (bands at 9 k-points) on 16 vCPUs, summing to 9.3 min.", "Gaussian-process model of a hybrid's correction to the bands, 3 runs: 1 to 2 s each on 4 vCPUs (AMD EPYC), summing to 4 s.", "HSE06+SOC single point with band energies, 5 runs (16 atoms, 8 k-points, bands at 6 k-points, light settings): 1.7 to 3.4 min each on 32 vCPUs, summing to 13 min.", "r²SCAN+SOC single point with band energies, 6 runs (16 atoms, 75 k-points): from 2.5 min to 16 min (both of those: bands at 55 k-points) on 16 vCPUs (Intel Xeon), summing to 36 min.", "BoltzTraP2, band interpolation and Boltzmann transport, 3 runs (16 atoms, 18 bands): from 19 s to 23 s (both of those: 448 irreducible k-points) on 4 vCPUs (AMD EPYC), summing to 64 s.", "Together these used 19 vCPU-hours."]}}